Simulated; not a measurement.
{"formula": "CuAl3P2Se2", "space_group": "P-4m2", "property": "point defect", "of": {"defect": "C on P's site"}, "method": {"name": "DD-RSH-CAM supercell at one k-point, with the atoms held where r²SCAN left them after a search in PBEsol, and corrected for its size", "program": "VASP 6.6.1, with our DFT code for the band gap and the permittivities, and pydefect 0.10.1 for the correction", "known_error": "Four deep acceptors' levels were 0.4 to 1.2 eV deeper than measured."}, "notes": ["Charges from +1 to −1 were calculated, in a supercell of 64 atoms whose images lie 11.0 Å apart. There, at one mean-value k-point, away from Γ, VASP relaxed eight defect structures with PBEsol, and then, with r²SCAN, the best at each charge that the defect held. A relaxation stops, often at its first step in the second functional, once it is predicted to gain under 4 meV more in the first or 8 meV in the second, and that gain is counted. One that runs out of steps may have up to 50 meV left. The size correction (after Kumagai and Oba) uses a static permittivity of 9.1 to 9.2 by axis.", "Only the nearest neighbours are listed, so longer bonds may be left out.", "A shallow level's depth isn't the hybrid's own, since the model takes its mass and permittivity from the study in r²SCAN.", "The remaining notes are on the crystal's structure and ground state.", "r²SCAN puts Cu's and Ag's filled d levels too high, so such a compound's gap is typically 0.6 to 1.1 eV too narrow, and can close."], "caution": "Some of these results are doubtful; see the notes after them.", "values": {"host_band_gap_eV": 2.4, "stable_charges": [0, -1], "transition_levels": [{"charges": "0/-1", "above_valence_band_eV": 0.18, "below_conduction_band_eV": 2.22, "kind": "shallow acceptor"}]}, "structure": {"cell": {"a": 3.891, "c": 11.126}, "sites": [["Cu", "1a", 0, 0, 0], ["Al", "1d", 0, 0, 0.5], ["Al", "2f", 0.5, 0.5, 0.2558], ["P", "2g", 0, 0.5, 0.3773], ["Se", "2g", 0, 0.5, 0.8731]], "relaxed_in": "r²SCAN", "starting_structure": "a calculated one, made by putting other elements into a structure from the Materials Project or the Crystallography Open Database and relaxing it with the learned potential PET-OMat"}, "ground_state": {"method": "r²SCAN", "program": "our DFT code", "energy_above_hull_meV_per_atom": 6, "magnetic_order": "none"}, "notes_on_the_results": {"notes": ["VASP then ran DD-RSH-CAM on two of the defect's structures and on the perfect cell, with the atoms held. Those are the states that were stable in r²SCAN or might become so, and the hybrid hasn't tested any other charge. The valence-band top is the perfect cell's highest level, moved by r²SCAN's step from its k-point to the true top, and the gap of 2.4 eV is DD-RSH-CAM's by our DFT code. DD-RSH-CAM's share of exact exchange falls from 100% at short range to 14% at long range, which is the inverse of the crystal's electronic permittivity, and is half way between at 0.4 Å. In our tests DD-RSH-CAM gives Cu₂O its measured gap, but makes those of CuCl, CuBr and CuI 0.5 to 0.8 eV too wide.", "As the Fermi level rises through the gap, the defect's charge goes from 0 to −1. (0/−1) is shallow: no deeper state of its hole was found, and a hydrogen-like model with a calculated band mass of 1.1 free-electron masses binds it by roughly 0.18 eV. No positive state was found to be stable in the gap.", "Counting from the valence-band top, the study from r²SCAN's energies, in HSE06's gap of 1.9 eV, has (0/−1) shallow, about 0.18 eV from the valence-band top by a hydrogen-like model.", "At a charge of −1, it has 4 Al at 2.00 Å, where P had 4 Al at 2.37 Å.", "In DD-RSH-CAM some of the charge is in a band at a charge of 0, so that state is left out.", "These further numbers aren't settled. A state at a charge of 0 isn't counted, since some of the charge is in a band. If it is counted, then by DD-RSH-CAM's own states, at 0 and −1, (0/−1) lies 0.35 eV above the valence-band top. The energy of so spread a hole depends on the cell. At its one k-point, the perfect crystal's highest filled level lies 0.06 eV below the valence-band top, and the hole gains up to 0.23 eV by exchange with itself."]}, "run_times": {"this_property": ["Our DFT code, r²SCAN DFPT permittivity and Born charges with their ground state (8 atoms, 128 k-points, further k-points of its own for the field's response): 25 s on 16 vCPUs (AMD EPYC).", "Our DFT code, RPA@r²SCAN dielectric matrix at one q-point with its ground state (8 atoms, 4 k-points, 703 empty bands, 150 eV screening cutoff): 12 s on 16 vCPUs (AMD EPYC).", "Our DFT code, DD-RSH-CAM single point (8 atoms, 147 k-points): 61 s on 16 vCPUs (AMD EPYC).", "Our DFT code, DD-RSH-CAM's screened stand-in single point with band energies (8 atoms, 147 k-points, bands at 3 k-points): 73 s on 16 vCPUs (AMD EPYC).", "Our DFT code, r²SCAN single point (8 atoms, 50 k-points): 7 s on 4 vCPUs (AMD EPYC).", "Our DFT code, HSE06 single point with band energies (8 atoms, 147 k-points, bands at 3 k-points): 71 s on 16 vCPUs (AMD EPYC).", "Our DFT code, r²SCAN single point with band energies (8 atoms, 128 k-points, bands at 4 k-points): 8 s on 4 vCPUs (AMD EPYC).", "Our DFT code, r²SCAN DFPT Γ-point phonons, permittivity and Born charges with their ground state (8 atoms, 128 k-points, further k-points of its own for the field's response): 35 s on 16 vCPUs (AMD EPYC).", "pydefect, finite-size charge corrections, 8 runs: 2 to 3 s each on 4 vCPUs (AMD EPYC), summing to 17 s.", "Its runs, timed or not, include those on the perfect crystal, and the semilocal search for the defect's structures."]}}